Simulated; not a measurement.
{"formula": "HfTi3O8", "space_group": "P-1", "property": "vacancy", "of": {"defect": "Ti vacancy", "site": ["Ti", "2i", 0.2349, 0.7904, 0.5234], "charge": 0}, "method": {"name": "r²SCAN supercell, relaxed in a fixed cell", "program": "dft", "known_error": "In 25 pure metals the vacancy's energy was 0.3 eV from the measured one on average and up to 1.1 eV off, and five vacancies other than O's in compounds with a gap were 0.2 to 1.1 eV too low; no alloy or metallic compound was checked, and of magnetic compounds only two oxides, whose O vacancies were 0.3 and 0.9 eV too high."}, "notes": ["Those differ slightly, which adds to the error of any difference between the runs, and can by itself fail a check.", "It is in a supercell of 96 atoms that repeats every 10.3 Å.", "In the compound the chemical potential of Ti is at most its element's, and wherever it is lower, the vacancy costs less by as much.", "Only the neutral defect was calculated, though in a crystal with a gap a charged one may cost less.", "An element's sites are numbered in the order in which the structure lists them.", "The values leave out spin–orbit coupling.", "The remaining notes are on the crystal's structure and ground state.", "The gap in r²SCAN is typically 20 to 30% too narrow, by our tests."], "values": {"formation_energy_with_its_atom_put_in_its_element_eV": 13.1, "element_as": "ω-Ti (space group P6/mmm, lower in r²SCAN than its usual form)", "change_of_net_moment_muB": 0.0}, "structure": {"cell": {"a": 4.891, "b": 5.16, "c": 9.853, "alpha": 91.16, "beta": 90.99, "gamma": 99.23}, "sites": [["Hf", "2i", 0.2148, 0.2923, 0.228], ["Ti", "2i", 0.2172, 0.2761, 0.7245], ["Ti", "2i", 0.2349, 0.7904, 0.5234], ["Ti", "2i", 0.2372, 0.7901, 0.0265], ["O", "2i", 0.0377, 0.0412, 0.3764], ["O", "2i", 0.0461, 0.0427, 0.8702], ["O", "2i", 0.0598, 0.5562, 0.3781], ["O", "2i", 0.0687, 0.5327, 0.881], ["O", "2i", 0.4231, 0.6312, 0.6524], ["O", "2i", 0.4411, 0.1368, 0.5934], ["O", "2i", 0.4409, 0.6567, 0.1605], ["O", "2i", 0.4441, 0.1448, 0.0863]], "relaxed_in": "r²SCAN", "starting_structure": "an ordered model of a disordered alloy, made by putting other elements into a structure from the Materials Project or the Crystallography Open Database and relaxing it with the learned potential PET-OMat"}, "ground_state": {"method": "r²SCAN", "program": "dft", "energy_above_hull_meV_per_atom": 50, "magnetic_order": "none"}, "notes_on_the_results": {"notes": ["Of the sites that DFT relaxed, the cheapest is Ti2. With no atom moved, it would take 18.26 eV in a run without spin, and perhaps far less with spin.", "Relaxing moves the nearest atoms: 5 O by between 1.14 Å inwards and 0.31 Å outwards. That counts only the distance from the site, and the whole move is up to 1.60 Å. The distances that shorten by 0.4 Å or more, to under 3.6 Å, are 1 O–O from 2.77 to 1.41 Å, 1 O–O from 2.43 to 1.44 Å, 1 Hf–O from 3.88 to 3.10 Å, 1 O–Ti from 4.27 to 3.18 Å, 1 Hf–O from 5.25 to 3.59 Å, 1 O–Ti from 4.55 to 3.44 Å and 3 more, which may include new bonds.", "The crystal's gap in r²SCAN is 2.87 eV, and the vacancy leaves 2.0 electrons in it, about 0.4 eV above the valence band.", "A learned potential (PET-OMat) gave DFT its first guesses. It also pushed the atoms around this vacancy to look for other minima, and the lowest that it reached in that way led DFT to a higher form. 18 further starting structures for DFT had a new bond or two between the vacancy's anions. One of those gave the lowest form. Also relaxed: Ti3 from a pushed guess, 0.15 eV higher (its largest move is O's 1.48 Å and its shortest new contact is O–O at 1.41 Å); Ti1 from a pushed guess, 0.23 eV higher (its largest move is O's 1.66 Å and its shortest new contact is O–O at 1.41 Å); Ti3 from a starting structure with bonded anions, 0.85 eV higher (its largest move is O's 1.49 Å and its shortest new contact is O–O at 1.42 Å); Ti2 from a pushed guess, 0.86 eV higher; Ti1 from a starting structure with bonded anions, 0.88 eV higher; Ti2 from a starting structure with bonded anions, 1.14 eV higher; Ti2 from a starting structure with bonded anions, 1.18 eV higher; Ti1 from a starting structure with bonded anions, 1.52 eV higher; Ti1 from the undistorted crystal, 1.56 eV higher; Ti2 from a starting structure with bonded anions, 1.76 eV higher; Ti3 from a starting structure with bonded anions, 1.77 eV higher; Ti1 from a starting structure with bonded anions, 1.81 eV higher; and 9 more."]}, "run_times": {"this_property": ["The learned potential PET-OMat, relaxations of a supercell with a vacancy (95 atoms, 3 defect positions): 2.3 min on 16 vCPUs (AMD EPYC).", "r²SCAN relaxation in a fixed cell, 35 runs (8 k-points): from 62 s (95 atoms, 8 steps) to 5.6 min (95 atoms, spin-polarised, 18 steps) on 16 vCPUs (AMD EPYC), summing to 94 min.", "r²SCAN single point, 61 runs: from 10 s (24 atoms, 108 k-points) to 1.9 min (95 atoms, 3×3×3 k-mesh) on 16 vCPUs (AMD EPYC), summing to 73 min.", "r²SCAN single point (24 atoms, 32 k-points): 16 s on 4 vCPUs (AMD EPYC).", "r²SCAN single point, 4 runs (95 atoms, 8 k-points, spin-polarised): 2.8 to 5.0 min each on 16 vCPUs, summing to 15 min.", "Together these used 49 vCPU-hours.", "Its runs, timed or not, include those on the perfect crystal, but not any shared ones behind its element's energy."]}}